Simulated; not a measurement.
{"molecule": "HfCl(OH)", "what": "The cross section and rate for the ionisation of chloro(hydroxo)hafnium by electrons, with its polarisability, in the gas", "formula": "HClHfO", "ligands": {"OH": "hydroxo"}, "about": "Each species is calculated as one molecule in vacuum, in its lowest form found. Molecules are chosen to fill series, and some have never been made.", "series": ["The ions of MCl(OH), in the gas", "The ions of Hf(OH)X, in the gas", "The ions of HfClX, in the gas", "The ions of HfClₙ(OH), in the gas", "The ions of HfCl₂₋ₙ(OH)ₙ, in the gas", "The ions of HfCl(OH)ₙ, in the gas"], "method": {"structure": "The lowest form found of the neutral, a singlet, from starts that the learned potential OrbMol-v2 proposed. It was relaxed in ωB97X-D3(BJ), in PySCF.", "cross_section": "The binary-encounter-Bethe (BEB) model of Kim and Rudd (Phys. Rev. A 50, 3954), a formula with no fitted constant, on the binding and kinetic energies of Hartree–Fock orbitals from PySCF 2.15.1. Those are in def2-TZVP. The level with the largest share (100%) of the orbital that ωB97X-D3(BJ)'s ion lacks is moved to ωB97M-V's vertical ionisation energy, as is any that lies above that, and the others keep Hartree–Fock's energies, which are often too deep. The rates depend strongly on those levels, so they're rougher than the peak. It's the total over all the ions that a collision gives, but leaves out excitation followed by autoionisation. Orbitals of like energies are listed together. Atoms beyond Ne have that basis uncontracted, and SBKJC core potentials, after Huo and Kim (Chem. Phys. Lett. 319, 576). Ionisation from those cores is left out.", "on_G₀W₀'s_levels": "The same sum, on ωB97X-D3(BJ)'s orbitals in that basis, with their binding energies from PySCF's G₀W₀ (density-fitted, by analytic continuation), and with no level moved. Each estimates a band of the photoelectron spectrum, without spin–orbit coupling, though beyond about 20 eV a real band often breaks up into satellites. Levels that DFT puts deeper than 40 eV only keep DFT's energies, and are marked so. A level's make-up is Löwdin's, in the free atoms' orbitals.", "dipole_and_polarisability": "ωB97M-V without its VV10 term, in PySCF, with all electrons in x2c-TZVPPall and diffuse functions. The polarisability is the electronic part alone, from the dipole in small static fields."}, "checks_against_measurements": ["On 1 measured peak cross section of a transition metal's compound, BEB on Hartree–Fock's levels is off by 0.30 Å² (2.0%), but that is too few to judge. BEB on G₀W₀'s levels is off by 9.7%.", "The rates, and the cross sections away from the peak, aren't checked.", "On 23 measured first photoelectron bands of transition metals' compounds (mostly closed shells), G₀W₀ is off by a mean of 0.25 eV (2.6%) and at most 0.7 eV, which passes the limit of 5% that was set beforehand. Their deeper levels aren't checked.", "On 16 measured polarisabilities (of hydrides, halides, three metallocenes and OsO4), ωB97M-V is off by a mean of 0.31 Å³ (3.6%), which passes the limit of 6% that was set beforehand, as do its trends. It had no case like this one, so this counts as unchecked."], "vertical_ionisation_energy_eV": {"ωB97M-V": 7.71, "PBE0-D3(BJ)": 7.45, "r²SCAN-D4": 7.54, "B2GP-PLYP-D3(BJ)": 7.54, "CCSD(T)": 7.69}, "Hartree–Fock_orbitals_[binding_eV,kinetic_eV,electrons]": [[7.2, 16.8, 2, "moved to the ionisation energy"], [12.5, 22.6, 4], [13.5, 27.3, 2], [14.4, 55.1, 4], [19.3, 53.9, 2], [28.8, 15.9, 2], [35.5, 74.3, 2], [46.2, 43.7, 6], [83.0, 33.3, 2], [559.7, 794.4, 2]], "BEB_cross_section_Å²": {"8 eV": 0.101, "10 eV": 0.825, "12 eV": 1.45, "15 eV": 2.77, "20 eV": 5.03, "30 eV": 7.69, "50 eV": 9.49, "70 eV": 9.75, "100 eV": 9.32, "200 eV": 7.28, "500 eV": 4.25, "1000 eV": 2.58}, "its_peak": {"eV": 66, "Å²": 9.76}, "BEB_rate_coefficient_for_Maxwellian_electrons_m³_per_s": {"kT = 2 eV": {"value": 8.5e-16, "with_the_methods'_highest_and_lowest_ionisation_energies": [8.5e-16, 1e-15]}, "kT = 3 eV": {"value": 4.5e-15, "with_the_methods'_highest_and_lowest_ionisation_energies": [4.5e-15, 5.1e-15]}, "kT = 5 eV": {"value": 2.1e-14, "with_the_methods'_highest_and_lowest_ionisation_energies": [2.1e-14, 2.3e-14]}, "kT = 10 eV": {"value": 8.5e-14, "with_the_methods'_highest_and_lowest_ionisation_energies": [8.5e-14, 8.9e-14]}}, "on_G₀W₀'s_levels": {"G₀W₀_levels_[binding_eV,kinetic_eV,electrons,make-up]": [[7.3, 17.9, 2, "64% Hf 6s, 32% Hf 5d"], [11.8, 24.2, 4, "88% Cl 3p"], [12.6, 30.3, 2, "80% Cl 3p"], [12.9, 53.5, 4, "80% O 2p"], [17.7, 55.1, 2, "68% O 2p"], [24.2, 15.9, 2, "89% Cl 3s"], [30.5, 75.2, 2, "72% O 2s"], [42.2, 43.6, 6, "98% Hf 5p", "DFT's"], [74.5, 33.7, 2, "99% Hf 5s", "DFT's"], [523.5, 793.8, 2, "100% O 1s", "DFT's"]], "BEB_cross_section_Å²": {"8 eV": 0.255, "10 eV": 1.04, "12 eV": 1.72, "15 eV": 3.47, "20 eV": 5.95, "30 eV": 8.82, "50 eV": 10.8, "70 eV": 11.0, "100 eV": 10.4, "200 eV": 8.09, "500 eV": 4.7, "1000 eV": 2.84}, "its_peak": {"eV": 64, "Å²": 11.0}, "BEB_rate_coefficient_for_Maxwellian_electrons_m³_per_s": {"kT = 2 eV": 1.1e-15, "kT = 3 eV": 5.6e-15, "kT = 5 eV": 2.5e-14, "kT = 10 eV": 9.9e-14}, "agreement": "Its first level, at 7.34 eV, is 4% below ωB97M-V's vertical ionisation energy without its spin–orbit shift. Its peak is 13% above that on Hartree–Fock's levels, and its rate at kT = 3 eV is 25% above theirs."}, "in_ωB97M-V": {"dipole_moment_D": 2.71, "mean_polarisability_Å³": 12.1}, "atoms_in_ωB97X-D3(BJ)_Å": "Hf 0.000 0.000 0.000; Cl -2.090 1.056 0.108; O 1.410 -1.112 0.619; H 1.959 -1.703 1.129", "run_times": ["ωB97X-D3(BJ) relaxations of a neutral species, with its vibrations, and its single points in four functionals and with spin–orbit coupling, and its ions at that structure, its Hartree–Fock orbitals and its dipole in small fields, in PySCF (4 atoms): 671 s on 4 vCPUs (AMD EPYC).", "a repeat of a neutral's Hartree–Fock orbitals, in PySCF (4 atoms): 7 s on 16 vCPUs (AMD EPYC).", "ωB97X-D3(BJ) single points of a neutral and its cation, with the neutral's Hartree–Fock orbitals and G0W0 levels, in PySCF (4 atoms): 50 s on 4 vCPUs (AMD EPYC)."]}